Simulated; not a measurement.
{"title": "Ge₂H₆(g) → GeH₃* + GeH₃*, at neighbouring atoms of two dimers in one row (bare Ge and bare Ge) on otherwise H-covered Si(001)-2×1", "sort": "dissociative adsorption", "process": "epitaxy on Si from the vapour, or its doping, pretreatment or contamination", "equation": "Ge₂H₆(g) → GeH₃* + GeH₃*", "surface": "H-covered Si(001)-2×1: rows of dimers, eight to a cell. Each dangling bond bears H, except at the reacting site. The site is neighbouring atoms of two dimers in one row (Ge and Ge), which are bare. What it costs to uncover a site isn't counted. In the equation, * marks a group on the surface.", "molecules": ["digermane"], "series": [{"series": "dissociative adsorption, as the reaction changes (crystal: Si; face: (001)-2×1; cover of the other sites: H; at neighbouring atoms of two dimers in one row (bare Ge and bare Ge))", "what_changes": "the reaction", "here": "Ge₂H₆(g) → GeH₃* + GeH₃*"}, {"series": "dissociative adsorption, as the site's atoms change (reaction: Ge₂H₆(g) → GeH₃* + GeH₃*; crystal: Si; face: (001)-2×1; cover of the other sites: H; site: neighbouring atoms of two dimers in one row)", "what_changes": "the site's atoms", "here": "at neighbouring atoms of two dimers in one row (bare Ge and bare Ge)"}, {"series": "dissociative adsorption, as the site changes (reaction: Ge₂H₆(g) → GeH₃* + GeH₃*; crystal: Si; face: (001)-2×1; cover of the other sites: H; site's atoms: Ge and Ge)", "what_changes": "the site", "here": "at neighbouring atoms of two dimers in one row (bare Ge and bare Ge)"}], "method": {"slab": "The slab has 7 atomic layers, and was built at the bulk's r²SCAN+rVV10 lattice constants. Its lowest two layers are held, as is the underside's ending of H. The top's reconstruction and cover were chosen, and weren't tested against others. For this record DFT relaxed all but the 64 held atoms of the slab's 158 (Ge₂Si₁₁₀H₄₆), in a periodic cell of 15.37 by 15.37 Å at 90° (2.36 nm²) that is 30 Å high.", "dft": "Plane-wave PAW DFT in our DFT code, with a cutoff of 510 eV (around which the plane waves fade out), the single k-point (0.25, 0.25), Gaussian smearing of 0.02 eV and a dipole correction. Each gas is one molecule in a box, at the same cutoff. Structures were converged on r²SCAN+rVV10's own forces, to 0.03 eV/Å unless a doubt says otherwise, by our optimiser, in which a learned potential only chooses the next point. Each energy is then a single point with a search for lower electronic states, magnetic ones included. The values in HSE06-D3(BJ), rev-vdW-DF2 and RPBE are such single points on r²SCAN+rVV10's structures, and not those methods' own minima or saddles. RPBE has no dispersion term, so can put a state that dispersion binds, as it does a large adsorbed molecule, far too high.", "search": "Paths were searched with the potential PET-MAD (PET-MAD-S 1.6, learned from r²SCAN without spin), with D3(BJ) added. From 2 choices of reacting atoms it relaxed 112 poses with the bonds half made, tried to climb from 18 of them to saddles, and drove the bonds from 10 other starts, and found 11 paths, repeats included. DFT puts this surface lowest with opposed spins on its two bare atoms, but the potential knows no spin and searched on the closed shell's structure, so a radical's route could have been missed. 4 of the lowest paths were then tried in DFT. The record gives one that runs downhill from the gas if there is one, and otherwise the lowest, preferring those without side reactions. Each saddle has a negative curvature in DFT, and was followed down on both sides. A lower path, or another reaction altogether, may exist. Any barrier between the gas and the path's start wasn't searched for in DFT.", "zero_point_terms": "They are harmonic, from the vibrations of 17 atoms at and around the reacting bonds, with all the others held. Each is for r²SCAN+rVV10's own states, and needn't suit a method whose value is between others."}, "known_errors": ["This sort of step missed our check against measurements. Against 3 measured activation energies of hydrides' and HCl's sticking on Si(001) and Ge(001), with zero-point terms added and the lowest of our mechanisms for each, r²SCAN+rVV10 was off by 0.33 eV on average (98% of their mean size), and too low in each. On the same structures the error was 0.26 eV (77%) in HSE06-D3(BJ), 0.21 eV (62%) in rev-vdW-DF2, 0.19 eV (57%) in RPBE. An apparent activation energy of sticking is only a rough measure of the saddle's energy from the gas.", "In 94 random steps of this kind, a second search with two to four times the tries found a path more than 0.1 eV lower, or one with no barrier, in 6, where barriers averaged 1.0 eV. Six slower ones hadn't ended, and neither search can find a mechanism that wasn't among its routes.", "On our structures, mostly of non-metals, VASP's single points repeated 133 of r²SCAN+rVV10's barriers to 0.008 eV on average (1% of their mean size), and 159 reaction energies to 0.012 eV (1%). A finer k-mesh moved such values by under 0.01 eV on average (under 1%), and by 0.17 eV at most.", "Energies are electronic ones, extrapolated to no smearing, with no zero-point, thermal or entropy terms and no spin–orbit coupling. They hold for this slab and coverage, and the slab's size wasn't varied for this case."], "reacting_bonds": {"site_and_mechanism": "GeH₃ goes to a surface Ge atom and GeH₃ to the other", "bonds_to_form": ["Ge159–Ge11", "Ge160–Ge15"], "bonds_to_break": ["Ge159–Ge160"]}, "outcome": "One saddle was found on the path.", "values": [{"quantity": "barrier", "definition": "The energy of the saddle less that of the adsorbed complex. The path itself starts 0.08 eV above the latter, and no barrier between those two was calculated.", "eV": {"r²SCAN+rVV10": 0.52, "HSE06-D3(BJ)": 0.58, "rev-vdW-DF2": 0.55, "RPBE": 0.65}, "agreement": "The slab's 3 methods with dispersion span 0.06 eV, or 12% of r²SCAN+rVV10's value.", "zero_point_term_to_add_eV": {"r²SCAN+rVV10": 0.0}}, {"quantity": "saddle's energy from the gas", "definition": "The energy of the saddle less that of the reactants apart. It's negative where the saddle lies below the gas's level.", "eV": {"r²SCAN+rVV10": 0.05, "HSE06-D3(BJ)": -0.1, "rev-vdW-DF2": -0.07, "RPBE": 0.78}, "agreement": "The slab's 3 methods with dispersion disagree on the sign, and span 0.15 eV. RPBE, without dispersion, has the same sign as r²SCAN+rVV10.", "zero_point_term_to_add_eV": {"r²SCAN+rVV10": 0.0}}, {"quantity": "reverse barrier", "definition": "The energy of the saddle less that of the path's end.", "eV": {"r²SCAN+rVV10": 2.46, "HSE06-D3(BJ)": 2.58, "rev-vdW-DF2": 2.23, "RPBE": 2.41}, "agreement": "The slab's 3 methods with dispersion span 0.35 eV, or 14% of r²SCAN+rVV10's value.", "zero_point_term_to_add_eV": {"r²SCAN+rVV10": -0.03}}, {"quantity": "largest rise", "definition": "Each method's own largest rise from one state to a later one, between the reactants and the products, among the states that it calculated. In r²SCAN+rVV10 it's from the adsorbed complex to the saddle.", "eV": {"r²SCAN+rVV10": 0.52, "HSE06-D3(BJ)": 0.58, "rev-vdW-DF2": 0.55, "RPBE": 0.78}, "agreement": "The slab's 3 methods with dispersion span 0.06 eV, or 12% of r²SCAN+rVV10's value.", "zero_point_term_to_add_eV": {"r²SCAN+rVV10": 0.0}}, {"quantity": "adsorption energy", "definition": "The energy of the adsorbed complex less that of the reactants apart. It's negative where the gas binds, before it reacts. Only places near the reacting sites were searched.", "eV": {"r²SCAN+rVV10": -0.47, "HSE06-D3(BJ)": -0.68, "rev-vdW-DF2": -0.62, "RPBE": 0.13}, "agreement": "The slab's 3 methods with dispersion agree on the sign, and span 0.21 eV, or 45% of r²SCAN+rVV10's value. RPBE, without dispersion, has the opposite sign to r²SCAN+rVV10.", "zero_point_term_to_add_eV": {"r²SCAN+rVV10": 0.0}}, {"quantity": "reaction energy", "definition": "The energy of the path's end less that of the reactants apart. It's negative where the step releases energy. The product is the minimum in which this path ends, and may not be the lowest.", "eV": {"r²SCAN+rVV10": -2.41, "HSE06-D3(BJ)": -2.68, "rev-vdW-DF2": -2.3, "RPBE": -1.64}, "agreement": "The slab's 3 methods with dispersion agree on the sign, and span 0.38 eV, or 16% of r²SCAN+rVV10's value. RPBE, without dispersion, has the same sign as r²SCAN+rVV10.", "zero_point_term_to_add_eV": {"r²SCAN+rVV10": 0.04}}], "rate_constants": {"about": "log₁₀ of rates in s⁻¹ over one saddle at one site, by harmonic transition-state theory. Each takes its method's energies, and r²SCAN+rVV10's quantum vibrations of the atoms that the zero-point terms cover, with those under 50 cm⁻¹ raised to that. The spread is that of the methods with dispersion. It isn't the whole error, since tunnelling, other paths, anharmonic motion and the other atoms' entropy are left out. None is given where a barrier is too low for the theory, or from a molecule that the method binds by under 3kT. They haven't been checked against measurements, and aren't rates of growth or etching.", "tables": [{"of": "From the gas over the saddle. It's for a free site and an ideal gas at 1 Torr, and holds while adsorbed molecules mostly desorb again. None is given where they would mostly fill the site.", "rates": [{"celsius": 400, "log10_per_second": {"r²SCAN+rVV10": 0.4, "HSE06-D3(BJ)": 1.5, "rev-vdW-DF2": 1.3, "RPBE": -5.1}, "spread_in_decades": 1.1}, {"celsius": 600, "log10_per_second": {"r²SCAN+rVV10": 0.6, "HSE06-D3(BJ)": 1.5, "rev-vdW-DF2": 1.4, "RPBE": -3.5}, "spread_in_decades": 0.9}, {"celsius": 800, "log10_per_second": {"r²SCAN+rVV10": 0.9, "HSE06-D3(BJ)": 1.6, "rev-vdW-DF2": 1.4, "RPBE": -2.6}, "spread_in_decades": 0.7}, {"celsius": 1000, "log10_per_second": {"r²SCAN+rVV10": 1.0, "HSE06-D3(BJ)": 1.6, "rev-vdW-DF2": 1.5, "RPBE": -1.8}, "spread_in_decades": 0.6}]}, {"of": "From the adsorbed complex over the saddle. The molecule can desorb instead, so this doesn't rank gases by how readily they react.", "rates": [{"celsius": 400, "log10_per_second": {"r²SCAN+rVV10": 8.2, "HSE06-D3(BJ)": 7.7, "rev-vdW-DF2": 8.0, "RPBE": null}, "spread_in_decades": 0.5}, {"celsius": 600, "log10_per_second": {"r²SCAN+rVV10": 9.1, "HSE06-D3(BJ)": 8.7, "rev-vdW-DF2": 8.9, "RPBE": null}, "spread_in_decades": 0.4}, {"celsius": 800, "log10_per_second": {"r²SCAN+rVV10": 9.6, "HSE06-D3(BJ)": 9.3, "rev-vdW-DF2": 9.5, "RPBE": null}, "spread_in_decades": 0.3}, {"celsius": 1000, "log10_per_second": {"r²SCAN+rVV10": 10.0, "HSE06-D3(BJ)": 9.8, "rev-vdW-DF2": 9.9, "RPBE": null}, "spread_in_decades": 0.2}]}, {"of": "Backwards from the path's end over the saddle.", "rates": [{"celsius": 400, "log10_per_second": {"r²SCAN+rVV10": -5.9, "HSE06-D3(BJ)": -6.8, "rev-vdW-DF2": -4.2, "RPBE": -5.5}, "spread_in_decades": 2.6}, {"celsius": 600, "log10_per_second": {"r²SCAN+rVV10": -1.7, "HSE06-D3(BJ)": -2.4, "rev-vdW-DF2": -0.4, "RPBE": -1.4}, "spread_in_decades": 2.0}, {"celsius": 800, "log10_per_second": {"r²SCAN+rVV10": 0.9, "HSE06-D3(BJ)": 0.3, "rev-vdW-DF2": 2.0, "RPBE": 1.1}, "spread_in_decades": 1.7}, {"celsius": 1000, "log10_per_second": {"r²SCAN+rVV10": 2.7, "HSE06-D3(BJ)": 2.2, "rev-vdW-DF2": 3.6, "RPBE": 2.9}, "spread_in_decades": 1.4}]}]}, "states": {"about": "All of these are r²SCAN+rVV10's, unless a key names another method. An atom's number is its place in the cell, and a bonded neighbour is any atom within about 1.3 times the sum of the covalent radii, which at a saddle can be a mere contact. Energies count from the surface before the step, with any arriving gas far away. An imaginary wavenumber is from DFT's curvature along a direction that the optimiser's model gave, so its size is a lower limit. Stiff vibrations are the harmonic ones above 1300 cm⁻¹, of the atoms around the reacting bonds alone. Bader's charges are left out where their basins were doubtful, and on a slab with covalent bonds between like atoms, where their signs can mislead. Löwdin's are on another scale, and are too positive by the electrons that their orbitals miss, as their mean shows. Atoms' moments are Hirshfeld's. A slab's gap and edges are those of the whole thin slab at its k-points, surface states and underside included, so they aren't the material's own. Those points omit Γ, so they can overstate even the slab's gap, and serve only to compare states. Where a molecule has no bound empty level, its LUMO is a state of its box. The dipole is the whole cell's, and is positive where its positive end is on top.", "in_order": [{"state": "the surface before the step", "is": "a minimum", "stiff_vibrations_per_cm": [2158, 2161], "bonded_neighbours_Å": {"Ge11": "Si27 2.38, Si23 2.39, Si12 2.46", "Ge15": "Si27 2.38, Si31 2.39, Si16 2.45"}, "loewdin_charges_e": {"Ge11": -0.05, "Ge15": -0.05, "mean of all atoms": 0.04}, "moments_muB": {"cell": 0.0, "Ge15": -0.51, "Ge11": 0.51}, "gap_eV": {"r²SCAN+rVV10": 1.06, "HSE06-D3(BJ)": 1.41}, "band_edges_from_the_vacuum_eV": {"r²SCAN+rVV10": {"highest_filled": -5.12, "lowest_empty": -4.06}, "HSE06-D3(BJ)": {"highest_filled": -5.27, "lowest_empty": -3.87}}, "dipole_e_Å": 0.19}, {"state": "the arriving gas", "is": "a molecule of Ge₂H₆", "lengths_Å": {"Ge159–Ge160": 2.4}, "stiff_vibrations_per_cm": [2136, 2141, 2145, 2146, 2155, 2156], "bonded_neighbours_Å": {"Ge159": "H166 1.52, H165 1.52, H164 1.52, Ge160 2.40", "Ge160": "H162 1.52, H163 1.52, H161 1.52, Ge159 2.40"}, "loewdin_charges_e": {"Ge159": 0.28, "Ge160": 0.28, "mean of all atoms": 0.04}, "homo_lumo_gap_eV": {"r²SCAN+rVV10": 6.99, "HSE06-D3(BJ)": 7.16}}, {"state": "the adsorbed complex", "is": "a minimum off the path, the lowest that was found with the gas whole, which may lie at another site", "energy_eV": -0.47, "lengths_Å": {"Ge159–Ge160": 2.4, "H164–Ge15": 1.88, "Ge159–Ge15": 3.28}, "stiff_vibrations_per_cm": [1710, 2134, 2143, 2144, 2160, 2161, 2165, 2173], "bonded_neighbours_Å": {"Ge15": "H164 1.88, Si27 2.36, Si31 2.38, Si16 2.45", "Ge159": "H166 1.52, H165 1.52, H164 1.61, Ge160 2.40", "Ge160": "H161 1.52, H162 1.52, H163 1.52, Ge159 2.40", "H164": "Ge159 1.61, Ge15 1.88"}, "loewdin_charges_e": {"Ge15": 0.13, "Ge159": 0.36, "Ge160": 0.28, "H164": -0.06, "mean of all atoms": 0.04}, "gap_eV": {"r²SCAN+rVV10": 1.11, "HSE06-D3(BJ)": 1.47}, "dipole_e_Å": 0.53, "other_bonds_since_the_reactants": "Ge15–H164 formed"}, {"state": "the path's start", "is": "a minimum", "energy_eV": -0.39, "lengths_Å": {"Ge159–Ge11": 3.75, "Ge160–Ge15": 3.78, "Ge159–Ge160": 2.4}}, {"state": "the saddle", "is": "a saddle", "energy_eV": 0.05, "lengths_Å": {"Ge159–Ge11": 2.79, "Ge160–Ge15": 2.97, "Ge159–Ge160": 2.58}, "angles_deg": {"Ge160–Ge159–Ge11": 82, "Ge159–Ge160–Ge15": 84}, "imaginary_wavenumber_per_cm": 112, "stiff_vibrations_per_cm": [1991, 2010, 2054, 2091, 2100, 2143, 2157, 2167], "bonded_neighbours_Å": {"Ge11": "Si27 2.37, Si23 2.41, Si12 2.46, Ge159 2.79", "Ge15": "Si27 2.38, Si31 2.44, Si16 2.47, Ge160 2.97", "Ge159": "H165 1.53, H166 1.54, H164 1.55, Ge160 2.58, Ge11 2.79", "Ge160": "H161 1.52, H162 1.53, H163 1.55, Ge159 2.58, Ge15 2.97"}, "loewdin_charges_e": {"Ge11": -0.02, "Ge15": -0.1, "Ge159": 0.25, "Ge160": 0.27, "mean of all atoms": 0.04}, "gap_eV": {"r²SCAN+rVV10": 1.23, "HSE06-D3(BJ)": 1.51}, "dipole_e_Å": 0.19}, {"state": "the path's end", "is": "a minimum", "energy_eV": -2.41, "lengths_Å": {"Ge159–Ge11": 2.41, "Ge160–Ge15": 2.42, "Ge159–Ge160": 4.17}, "stiff_vibrations_per_cm": [2115, 2119, 2129, 2137, 2139, 2146, 2153, 2157], "bonded_neighbours_Å": {"Ge11": "Si27 2.39, Si23 2.40, Si12 2.45, Ge159 2.41", "Ge15": "Si27 2.39, Si31 2.39, Si16 2.45, Ge160 2.42", "Ge159": "H164 1.52, H165 1.53, H166 1.53, Ge11 2.41", "Ge160": "H161 1.52, H162 1.53, H163 1.53, Ge15 2.42"}, "loewdin_charges_e": {"Ge11": -0.07, "Ge15": -0.07, "Ge159": 0.28, "Ge160": 0.27, "mean of all atoms": 0.04}, "gap_eV": {"r²SCAN+rVV10": 1.99, "HSE06-D3(BJ)": 2.44}, "dipole_e_Å": 0.23}]}, "structures": {"about": "Positions in Å of the reacting groups and the atoms that hold them, with the vacuum along +z. The slab is periodic in its plane, so two bonded atoms may be printed a cell apart. The minima and saddles are r²SCAN+rVV10's.", "the path's start": "Ge11 8.42 7.67 14.99; Si12 10.87 7.68 14.99; Ge15 8.41 11.55 15.00; Si16 10.86 11.54 14.99; Si23 7.78 5.73 13.75; Si27 7.76 9.61 13.78; Si31 7.78 13.49 13.75; Ge159 6.13 9.06 17.60; Ge160 8.29 9.80 18.35; H161 9.35 9.59 17.27; H162 8.27 11.27 18.74; H163 8.69 8.97 19.57; H164 5.05 9.58 18.55; H165 5.81 9.59 16.20; H166 6.06 7.54 17.58", "the saddle": "Ge11 8.41 7.76 14.95; Si12 10.87 7.69 14.99; Ge15 8.40 11.44 15.09; Si16 10.87 11.55 14.97; Si23 7.77 5.75 13.80; Si27 7.81 9.65 13.65; Si31 7.78 13.44 13.83; Ge159 6.62 8.71 16.88; Ge160 8.73 9.98 17.66; H161 10.12 9.78 17.07; H162 8.57 11.31 18.41; H163 8.63 8.92 18.77; H164 6.04 9.51 18.07; H165 5.76 9.14 15.69; H166 6.36 7.26 17.30", "the path's end": "Ge11 8.39 7.67 15.04; Si12 10.84 7.68 14.99; Ge15 8.37 11.55 15.04; Si16 10.83 11.54 15.00; Si23 7.80 5.74 13.75; Si27 7.79 9.61 13.77; Si31 7.80 13.48 13.74; Ge159 7.65 7.50 17.33; Ge160 7.30 11.65 17.21; H161 8.29 11.42 18.35; H162 6.65 13.02 17.38; H163 6.21 10.58 17.28; H164 8.13 8.69 18.15; H165 6.13 7.41 17.42; H166 8.25 6.22 17.92"}, "run_times": ["relaxations with the learned potential PET-MAD and D3(BJ) (158 atoms): 22 s on 8 vCPUs (Intel Xeon).", "r²SCAN+rVV10 relaxation in our DFT code, with the learned potential PET-MAD choosing the steps, 7 runs (158 to 166 atoms): 63 to 862 s each on 16 vCPUs (AMD EPYC).", "r²SCAN+rVV10 single point in our DFT code, with a search for lower electronic states, 10 runs (158 to 166 atoms): 145 to 385 s each on 16 vCPUs (AMD EPYC).", "search for the step's paths with the learned potential PET-MAD and D3(BJ) (166 atoms): 4,107 s on 16 vCPUs (AMD EPYC).", "r²SCAN+rVV10 relaxation of a molecule in our DFT code, with the learned potential PET-MAD choosing the steps (8 atoms): 21 s on 8 vCPUs (AMD EPYC).", "r²SCAN+rVV10 single point of a molecule in our DFT code, with a search for lower electronic states (8 atoms): 20 s on 8 vCPUs (AMD EPYC).", "r²SCAN+rVV10 search for saddles and their ends in our DFT code, with the learned potential PET-MAD choosing the steps (166 atoms): 4,366 s on 16 vCPUs (AMD EPYC).", "rev-vdW-DF2 single point of a molecule in our DFT code, with a search for lower electronic states (8 atoms): 14 s on 8 vCPUs (AMD EPYC).", "RPBE single point of a molecule in our DFT code, with a search for lower electronic states (8 atoms): 6 s on 8 vCPUs (AMD EPYC).", "HSE06-D3(BJ) single point of a molecule in our DFT code, with a search for lower electronic states (8 atoms): 18 s on 8 vCPUs (AMD EPYC).", "rev-vdW-DF2 single point in our DFT code, with a search for lower electronic states (158 atoms): 216 s on 16 vCPUs (AMD EPYC).", "RPBE single point in our DFT code, with a search for lower electronic states (158 atoms): 184 s on 16 vCPUs (AMD EPYC).", "HSE06-D3(BJ) single point in our DFT code, with a search for lower electronic states (158 atoms): 21 s on one H200.", "rev-vdW-DF2 single points on 3 structures in our DFT code, with a search for lower electronic states (166 atoms): 344 s on 16 vCPUs (AMD EPYC).", "RPBE single points on 3 structures in our DFT code, with a search for lower electronic states (166 atoms): 262 s on 16 vCPUs (AMD EPYC).", "HSE06-D3(BJ) single points on 3 structures in our DFT code, with a search for lower electronic states (166 atoms): 73 s on one H200.", "r²SCAN+rVV10 force constants by finite differences in our DFT code, 4 runs (158 to 166 atoms): 1,453 to 2,905 s each on 16 vCPUs (AMD EPYC).", "r²SCAN+rVV10 force constants by finite differences in our DFT code (8 atoms): 106 s on 8 vCPUs (AMD EPYC)."]}